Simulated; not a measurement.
{"formula": "MgCu3P2", "space_group": "C2/m", "property": "plasma frequency and Fermi velocity", "method": {"name": "r²SCAN", "program": "The DFT code and BoltzTraP2 26.3.1", "known_error": "In our tests on 28 metals, its plasma frequencies missed the measured ones by 13% in the median and were mostly too high, most of all in the magnets Fe and FeSn, at 1.7 and 2.6 times the measured."}, "notes": ["BoltzTraP2 interpolated the bands from 352 irreducible k-points. The sums over the Fermi surface are at 300 K, without spin–orbit coupling. The plasma frequency is Drude's, unscreened. All electrons are taken to have one mean free path λ, which isn't calculated. Correlations that make electrons heavier are left out."], "structure": {"cell": {"a": 14.677, "b": 3.8, "c": 6.816, "beta": 116.87}, "sites": [["Mg", "4i", 0.1578, 0, 0.0542], ["Cu", "4i", 0.0531, 0, 0.3796], ["Cu", "4i", 0.317, 0, 0.5745], ["Cu", "4i", 0.3959, 0, 0.3059], ["P", "4i", 0.2028, 0, 0.7143], ["P", "4i", 0.4888, 0, 0.8289]], "relaxed_in": "r²SCAN", "starting_structure": "a calculated one from the Alexandria database"}, "values": {"plasma_frequency_eV": 3.16, "rms_fermi_velocity_1e5_m_per_s": 5.08, "resistivity_times_mean_free_path_1e-16_ohm_m2": 27.3, "lowest_plasma_frequency_eV": 2.87, "highest_plasma_frequency_eV": 3.52, "resistivity_times_mean_free_path_along_best_axis_1e-16_ohm_m2": 24.2, "resistivity_times_mean_free_path_along_worst_axis_1e-16_ohm_m2": 30.5}, "ground_state": {"method": "r²SCAN", "program": "dft", "energy_above_hull_meV_per_atom": 77, "magnetic_order": "none"}, "notes_on_the_results": {"notes": ["The plasma frequency is 3.52 eV along b, 3.05 at 4° from a and 2.87 at 4° from the normal to the ab plane, with a root mean square of 3.16. On their own k-mesh, these sums have 0.21 states per eV and atom at the Fermi level.", "The resistivity times λ is 24.2 × 10⁻¹⁶ Ω m² along b, 28.0 at 4° from [10−1] and 30.5 at 23° from the normal to the ab plane, with a harmonic mean of 27.3."]}, "run_times": {"this_property": ["r²SCAN single point with band energies, 3 runs (12 atoms, 240 k-points): from 10 s (bands at 121 k-points) to 19 s (bands at 352 k-points) on 16 vCPUs (AMD EPYC), summing to 46 s.", "BoltzTraP2, band interpolation and Boltzmann transport, 2 runs (12 atoms, 5 bands): 4 s (121 irreducible k-points) and 5 s (352 irreducible k-points) on 4 vCPUs (Intel Xeon).", "Together these used 13 vCPU-minutes."]}}